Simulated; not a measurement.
{"formula": "Ca2MgCr2O8·2H2O", "space_group": "P-1", "property": "orbital make-up of the electronic states", "method": {"name": "r²SCAN+U (U = 1 eV on Cr), with Löwdin's projections of the states", "program": "our DFT code", "known_error": "In our tests on eleven compounds of Cr to Ni, VASP's U, which acts on other orbitals than our DFT code's, gave the d states 1 to 9 points more of the valence edge, in one made the lowest empty state another band's, and moved the d states' centre up by up to 0.4 eV and the anion's p down by up to 0.6 in the five where those were compared, while another choice of orbitals often changes a share by 10 to 60% of itself."}, "notes": ["Our DFT code projects the states on free atoms' orbitals, made orthogonal by Löwdin's method, and our own script averages over energy, so counts and shares are approximate.", "A shell's centre is the mean energy of the middle 80% of its filled states, over all its element's atoms, and its marks are the means around their 10% and 90% points. Its count includes its share of the bonds, so a formally empty shell has one too.", "What a shell has below the lowest energy that is counted, as in the 2s bands of N, O and F, is left out, so its count can be short.", "Energies are from the valence-band top, and states are counted down to −12 eV. A shell may have gaps between its marks, so its centre is a mean and needn't be a level. Weight in a distant band can pull a mark far out, and the centre too.", "The U lowers the filled states of the shell that it acts on and raises the empty ones, so these figures depend on its size.", "The shares of the highest filled and the lowest empty state are means over any states that are degenerate with them. Those within 0.3 eV can differ, since a flatter band nearby can outweigh that state.", "The rest of the states lies in shells that aren't named, such as most elements' outer s, or in no orbital, as between the atoms. Most metals' empty p shells aren't projected on, so their neighbours' counts and shares take in part of that weight.", "The empty d shell of Ca is projected on for the shares, and not for the counts.", "The d shell of Ca is wide enough to take in part of the neighbours' states, so its weight in the filled states can be too high.", "The remaining notes are on the crystal's structure and ground state.", "r²SCAN+U can choose the wrong magnetic order, or give one to a crystal that really has none."], "caution": "The crystal's structure or ground state is in some doubt; see the notes after the results.", "values": {"filled_shells": {"Cr 3d": {"electrons_per_atom": 3.9, "centre_eV": -4.87, "lower_mark_eV": -5.8, "upper_mark_eV": -1.4}, "O 2p": {"electrons_per_atom": 5.0, "centre_eV": -4.2, "lower_mark_eV": -7.1, "upper_mark_eV": -2.5}, "H 1s": {"electrons_per_atom": 0.4, "centre_eV": -8.95, "lower_mark_eV": -9.4, "upper_mark_eV": -6.2}}, "shares_within_0.3_eV_of_the_valence_band_top_percent": {"Cr 3d": 47, "O 2p": 46, "Ca 3d": 2, "H 1s": 1, "the rest": 5}, "shares_within_0.3_eV_of_the_conduction_band_bottom_percent": {"Cr 3d": 56, "O 2p": 37, "Ca 3d": 2, "the rest": 5}, "shares_of_the_highest_filled_state_percent": {"O 2p": 50, "Cr 3d": 46, "Ca 3d": 1, "the rest": 3}, "shares_of_the_lowest_empty_state_percent": {"Cr 3d": 57, "O 2p": 35, "Ca 3d": 1, "the rest": 6}, "other_spins_edge_below_the_valence_band_top_eV": 2.18, "other_spins_edge_above_the_conduction_band_bottom_eV": 0.85, "top_and_bottom_have_opposite_spins": false}, "structure": {"cell": {"a": 5.551, "b": 5.867, "c": 6.96, "alpha": 107.97, "beta": 96.84, "gamma": 109.28}, "sites": [["Ca", "2i", 0.3444, 0.6989, 0.2272], ["Mg", "1a", 0, 0, 0], ["Cr", "2i", 0.3323, 0.6635, 0.7537], ["O", "2i", 0.0747, 0.6619, 0.8717], ["O", "2i", 0.0773, 0.9548, 0.2752], ["O", "2i", 0.2879, 0.3518, 0.6162], ["O", "2i", 0.355, 0.8446, 0.6091], ["O", "2i", 0.3983, 0.2446, 0.0489], ["H", "2i", 0.0752, 0.1578, 0.6884], ["H", "2i", 0.1625, 0.1191, 0.4006]], "relaxed_in": "r²SCAN+U (U = 1 eV on Cr)", "starting_structure": "a calculated one from the Open Quantum Materials Database"}, "ground_state": {"method": "r²SCAN+U", "program": "our DFT code", "energy_above_hull_meV_per_atom": 47, "magnetic_order": "ferromagnetic", "kind_of_order_is_decided_in_this_method": false}, "notes_on_the_results": {"notes": ["The remaining notes are on the crystal's structure and ground state.", "The magnetic order is undecided, since the lowest states are too close to rank with confidence.", "The gap depends on the order: in r²SCAN+U and on the same k-points, another state, with opposed spins and no net moment, has a gap that is 0.13 eV wider.", "The electrons with a U may settle in several states, and this is the lowest that a search found in this cell.", "In our tests on oxides of tetravalent or pentavalent Cr, so narrow a gap in r²SCAN with a U was typically a quarter of HSE06's. So it may be several times too narrow, though the only one that we could set against measurement was too wide."]}, "run_times": {"this_property": ["Our DFT code, r²SCAN+U single point with density of states, 2 runs (19 atoms, 180 k-points, 1,089-point k-mesh for the density of states, spin-polarised): 1.7 to 3.8 min each on 16 vCPUs.", "Of these, the runs added for the analysis of the shells (methods run: r²SCAN+U) used 60 vCPU-minutes.", "Of these, the runs added for the analysis of the band edges (methods run: r²SCAN+U) used 27 vCPU-minutes.", "A calculation may also rest on runs that weren't added for it."]}}